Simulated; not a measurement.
{"material": "amorphous Mg₀.₇La₀.₃O₁.₁₅ on GaN", "family": "amorphous insulators on GaN and silicon carbide", "design": {"channel": "GaN", "host": "Mg", "guest": "La", "share": 0.3, "nitrogen": 0}, "what": "band alignment of amorphous Mg₀.₇La₀.₃O₁.₁₅ on GaN(0001)", "method": "The line-up is the mean of 10 stacks in r²SCAN, and the insulator's edges are the median of 6 vibrating cells in dielectric-dependent PBE0. All were quenched with the learned potential PET-MAD. The channel's edges are HSE06's, with spin–orbit coupling. The code is our DFT code, but for the channel's lattice and spin–orbit shift and the permittivity, which are VASP's. The interfaces are abrupt, with no interlayer. A stack has a gap if r²SCAN gives it over 0.3 eV at its one k-point. The others are averaged in, and the barriers are unsound if they are the majority. The optical permittivity is from r²SCAN in VASP.", "check_against_measurements": {"summary": "Barriers for holes were compared with 18 photoemission values from three groups, mostly of simple oxides on GaN. A change of insulator within one group's values was 0.63 eV off, against 1.03 eV for predicting no change, but among the metal oxides alone it was hardly better than predicting no change. Barriers for electrons failed the same check (1.6 eV off, no better than no change), and oxynitrides, the interface's own dipole and the other properties are unchecked.", "properties": {"barrier for holes": {"bar": "missed, with an error in a change of 0.63 eV, where 0.5 was allowed and predicting no change gives 1.03", "least_change_taken_as_resolved": "0.65 eV"}}, "failed": {"barrier for electrons": "an error in a change of 1.63 eV, against a bar of 0.50 and 1.60 for predicting no change"}}, "known_limit": "Against 12 measured cases on GaN and SiC, ten of this method's conduction edges were within about 0.8 eV, as often high as low. MgO's was about 3 eV too low, and that of an oxide of Al and Ti 1.5 eV too high. So a change in the barrier for electrons between insulators was no better than predicting none.", "caveats": ["By our own rule, a cell is partly crystallised if its cations' strongest Bragg peak is over half a perfect crystal's. Glassy ones have 0.15 to 0.4 of it, and some lie between.", "The hybrid's gaps of these glasses can miss those of real films by about 2 eV either way. Silica's is 9.9 eV against a measured 8.9 (Afanas'ev and Stesmans, 2000), and MgO's barriers on GaN are 2.3 eV for holes and 0.1 for electrons, against a measured 1.2 and 2.8 (Supardan and colleagues, 2019)."], "why_null": "On GaN, this method put the conduction edge about 3 eV too low for MgO, and 1.5 eV too high for an oxide of Al and Ti, so it gives no barrier for electrons for insulators like those.", "against_photoemission": "This very pair wasn't compared. In the check's MgO on GaN, the insulator's conduction edge over the channel's valence edge is 2.91 eV below one group's measured value, and the barrier for holes is 1.12 eV above one group's measured value. This design may miss by another amount.", "percent_of_stacks_with_a_gap": 100.0, "channel_gap_ev": 3.154, "values": {"electron_barrier_ev": null, "hole_barrier_ev": 1.143, "insulator_gap_ev": 5.375, "density_g_cm3": 4.277, "optical_permittivity": 3.38}, "standard_errors_of_sampling": {"electron_barrier_ev": null, "hole_barrier_ev": 0.157, "insulator_gap_ev": 0.082, "density_g_cm3": 0.013, "optical_permittivity": 0.01}, "partly_crystallised_but_counted_with_the_rest": {"stacks": "0 of 10", "cells_of_the_glass": "0 of 6"}, "definitions": "The barrier for holes is the channel's valence edge less the insulator's, and that for electrons is the insulator's conduction edge less the channel's. By our own rule, the glass's valence edge passes over one filled level for every 20 anions, which in oxides usually puts it 0.2 to 0.7 eV under the highest, and with nitrogen can put it further. Its conduction edge passes over up to as many empty levels that are spread over fewer than ten atoms.", "run_times": ["r²SCAN and HSE06 on the channel's crystal in our DFT code (4 atoms): 11 s on 16 vCPUs (Intel Xeon).", "melt, quench and vibrations of the glass with PET-MAD, 6 runs (114 atoms): 1,351 to 1,488 s each on 4 vCPUs (Intel Xeon).", "r²SCAN relaxation of the glass in our DFT code, 6 runs (114 atoms): 117 to 315 s each on 16 vCPUs (AMD EPYC, Intel Xeon).", "levels of the glass in our DFT code, once with HSE06 and twice with dielectric-dependent PBE0, 6 runs (114 atoms): 293 to 577 s each on 16 vCPUs (AMD EPYC, Intel Xeon).", "melt and quench of the insulator on the channel with PET-MAD, 10 runs (293 atoms): 881 to 1,518 s each on 16 vCPUs (AMD EPYC, Intel Xeon).", "r²SCAN relaxation of the stack in our DFT code, 10 runs (383 atoms): 364 to 994 s each on 16 vCPUs (AMD EPYC, Intel Xeon)."]}